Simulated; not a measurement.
{"property": "adsorption energy", "adsorbate": "SiH(NMe2)3", "adsorbate_name": "tris(dimethylamino)silane", "adsorbate_formula": "C6H19N3Si", "surface": "bare amorphous InGaZnO₄", "series": ["Adsorption of the dimethylaminosilanes on bare amorphous InGaZnO₄, changing the number of amino groups"], "definition": "The energy of the slab with one adsorbate, less those of the relaxed clean slab and the free adsorbate, so that a negative one means binding. It has no zero-point, thermal or spin–orbit term.", "method": "Plane-wave PAW DFT, with a dipole correction and Gaussian smearing of 0.01 eV, extrapolated to none. r²SCAN+rVV10 relaxed the slabs at a cutoff of 570 eV with the Γ point. rev-vdW-DF2, RPBE-D3, HSE06-D3 and ωB97M-V are self-consistent single points on those structures, at 510 eV (570 for ωB97M-V). D3 is the dftd3 library's, with zero damping for RPBE and Becke–Johnson damping for HSE06. The free adsorbate is in a box, at Γ, relaxed from a conformer that the learned potential OrbMol chose. The DFT code's cutoffs are the middle of a smooth edge, and its single points have its search for lower electronic states. The slab's runs have no spin, and that with the adsorbate was tested for a magnetic state.", "slab": "The slab was cut from a glass that the learned potential PET-MAD-S 1.6 quenched from the melt, and that r²SCAN+rVV10 relaxed to zero stress. Its lower part is held, and carries three split water molecules. That potential placed the water, and annealed the slab, and r²SCAN+rVV10 then chose among several forms. Its cell has 51 O, 12 Zn, 12 In, 12 Ga and 6 H, and one adsorbate on one side, which is 0.86 per nm².", "search": "The learned potential PET-MAD with D3 and another learned potential proposed poses from 240 starts and 48 further moves. DFT took a few steps in 13 trials, and went on to relax 3. The search was for the whole molecule, and didn't look for its reactions, whose products may lie much lower. Starts were put in contact, so a barrier may lie between the gas and a structure here.", "known_errors": "Against 25 measured energies of small molecules on bare MgO, TiO₂ and ZnO, r²SCAN+rVV10 passed our check. It missed them by 0.12 eV on average (20% of their mean), always binding too strongly, and changes between like cases by 0.08 eV (23%). The other methods' errors in the energies were 9% in rev-vdW-DF2, 17% in RPBE-D3, 24% in HSE06-D3 and 19% in ωB97M-V. None of those adsorbates had Si, so this case counts as unchecked. In 76 adsorptions of molecules on silicon and, less often, its oxide and nitride, mostly weak ones, the mean differences from our values corrected to CCSD(T) were 8% (0.05 eV) for r²SCAN+rVV10, 10% for rev-vdW-DF2, 12% for ωB97M-V, 15% for RPBE-D3 and 17% for HSE06-D3. In 70 random cases, two searches that were at least as thorough as this one differed by over 0.05 eV in five (by up to 1.2 eV, or about 50%), and in a sixth only one of them found a minimum with the molecule whole. So a lower structure is missed in a few per cent or more. In 25 cases, 1.3 to 2 times the area moved the energy by 0.02 eV on average (1%), and 0.19 at most. In 27 cases on nine crystalline faces, a slab half as thick again moved it by 0.01 eV on average (1%) and 0.08 at most, but on rutile TiO₂(110) the thickness moved it by up to 0.3 eV (12%). ", "notes": ["This is one patch of 1.2 nm² of one glass, whose sites differ from each other and from other patches'."], "adsorption_energy_eV": {"r²SCAN+rVV10": -2.84, "rev-vdW-DF2": -2.34, "RPBE-D3": -2.22, "HSE06-D3": -2.8, "ωB97M-V": -2.86}, "agreement": "The 5 functionals agree on the sign. They span 0.64 eV, or 23% of r²SCAN+rVV10's value.", "lower_product_from_another_start": {"about": "So in r²SCAN+rVV10 the whole adsorbate is at best metastable. The barrier to this wasn't calculated and may be high, and other products may lie lower.", "binding": "It is split into C6H18N3Si (bonded to the surface's O and Zn) and H (bonded to the surface's Ga). Within the adsorbate 1 Si–H bond opened. Within the slab 1 Ga–O bond opened.", "energy_from_the_same_zero_eV": {"r²SCAN+rVV10": -3.19, "rev-vdW-DF2": -2.7, "RPBE-D3": -2.78, "HSE06-D3": -3.14, "ωB97M-V": -3.26}}, "in_r²SCAN+rVV10": {"geometry": {"about": "A bond here is a distance within 0.4 Å of the sum of two covalent radii, or 0.3 Å with H.", "binding": "Its Si is bonded to 1 O of the surface; 2 of its N are each bonded to 1 Ga of the surface. Within the slab 1 Ga–O bond opened and 1 Zn–O bond formed.", "bonds_to_the_surface": {"adsorbate Si (which had bonds to 1 H and 3 N) to surface O (which had bonds to 2 Ga)": {"ang": [1.7], "bond_index_ICOBI": [0.65]}, "adsorbate N (which had bonds to 2 C and 1 Si) to surface Ga (which had bonds to 4 O)": {"ang": [1.94, 1.97], "bond_index_ICOBI": [0.59, 0.57]}}, "height_of_its_lowest_N_over_the_outermost_O_ang": -0.16, "its_most_changed_bonds_free_and_adsorbed_ang": {"Si–N": [[1.718, 1.975], [1.713, 1.945], [1.716, 1.734]], "C–N": [[1.446, 1.49], [1.447, 1.486], [1.449, 1.478], [1.448, 1.472]], "Si–H": [[1.49, 1.521]]}, "largest_move_in_the_slab_but_for_H_ang": {"O": 1.94}, "shortest_distance_to_its_periodic_images_ang": 4.55}, "parts_of_the_energy_eV": {"straining_the_slab": 2.64, "straining_the_adsorbate": 3.38, "between_its_periodic_images_without_the_slab": -0.01, "joining_the_two_in_those_shapes": -8.85}, "rVV10's_term_within_the_whole_eV": -0.73, "bader_charges_e": {"net_on_the_adsorbate's_atoms": 0.39, "at_its_closest_bonds_before_and_after": {"adsorbate Si (which had bonds to 1 H and 3 N)": [3.12, 3.1], "surface O (which had bonds to 2 Ga)": [-1.22, -1.5], "adsorbate N (which had bonds to 2 C and 1 Si)": [-1.53, -1.37], "surface Ga (which had bonds to 4 O)": [1.92, 1.92]}}, "dipole_of_the_free_adsorbate_debye": 0.69, "shift_of_the_vacuum_level_on_adsorption_eV": -1.21, "other_relaxed_structures": [{"binding": "1 of its N is bonded to 1 Zn of the surface; 1 of its N is bonded to 1 Ga of the surface.", "closest_bonds": ["adsorbate N (which had bonds to 2 C and 1 Si) to surface Zn (which had bonds to 3 O), 2.11 Å", "adsorbate N (which had bonds to 2 C and 1 Si) to surface Ga (which had bonds to 4 O), 2.13 Å"], "energy_from_the_same_zero_eV": -2.13}], "structure": {"about": "In Å, from the slab's nearest atom, with z along the outward normal.", "cell_ang": [[10.829, 0.0, 0.0], [0.318, 10.751, 0.0], [0.0, 0.0, 32.0]], "adsorbate": ["Si -0.92 -0.23 1.41", "H -1.85 -0.59 2.55", "C -3.76 -0.29 0.75", "N -2.47 0.32 0.38", "C -2.60 1.79 0.58", "H -3.89 -0.25 1.84", "H -3.81 -1.33 0.43", "H -4.59 0.23 0.27", "H -1.66 2.30 0.33", "H -2.84 2.00 1.62", "H -3.39 2.21 -0.05", "C -1.86 -3.02 1.35", "N -0.66 -2.17 1.17", "C 0.34 -2.56 2.20", "H -2.52 -2.95 0.48", "H -2.41 -2.72 2.24", "H -1.56 -4.07 1.45", "H -0.09 -2.39 3.19", "H 1.24 -1.95 2.09", "H 0.61 -3.61 2.09", "C -0.39 1.19 3.76", "N 0.03 0.79 2.43", "C 1.25 1.49 2.05", "H -1.30 0.67 4.04", "H -0.57 2.27 3.82", "H 0.38 0.95 4.51", "H 1.95 1.51 2.89", "H 1.75 0.97 1.23", "H 1.08 2.53 1.76"], "nearest_atoms_of_the_slab": ["O 0.00 0.00 0.00", "Ga 0.07 -2.38 -0.61", "Ga -1.72 -0.04 -1.41", "O -6.13 -0.44 -1.20", "Zn 0.68 1.54 -1.08", "O -0.96 1.45 -2.13", "O 1.92 -2.43 -0.47", "O -4.42 4.82 -0.39", "Zn -4.83 -0.63 -2.60", "O 0.23 -4.30 -0.97", "O -1.83 4.45 -1.89", "O 2.72 -5.36 0.54", "O -4.03 3.24 -2.99", "O -0.81 -1.60 -1.95", "Ga 2.11 -4.26 -0.73", "Zn -6.85 1.20 -1.89", "O 1.03 3.42 -1.39", "Ga -3.66 4.82 -2.01", "O -2.96 -0.62 -2.72", "O 2.04 0.34 -2.06", "Zn 3.02 -1.16 -1.15", "In -1.94 2.81 -3.30", "Ga -0.07 4.88 -1.75", "In -6.37 4.58 -0.62"]}}, "orbital_levels_from_the_vacuum_eV": {"about": "A thin slab's edges differ from a thick crystal's, and may be those of either face. An empty level within 1.2 eV of the vacuum is left out.", "r²SCAN+rVV10": {"clean_slab_over_the_whole_zone": {"highest_filled": -7.22, "lowest_empty": -5.28}, "free_adsorbate": {"highest_filled": -4.91}, "with_the_adsorbate_on_the_mesh": {"highest_filled": -5.31, "lowest_empty": -4.05, "shares_of_those_on_the_adsorbate": [0.96, 0.02]}}, "HSE06": {"clean_slab_over_the_whole_zone": {"highest_filled": -8.01, "lowest_empty": -4.99}, "free_adsorbate": {"highest_filled": -5.6}, "with_the_adsorbate_on_the_mesh": {"highest_filled": -5.97, "lowest_empty": -3.75, "shares_of_those_on_the_adsorbate": [0.96, 0.02]}}}, "runs_below": "They are those on the slab with its adsorbate, and any that ran out of memory. The references' had like inputs, and are left out with their warnings. The first steps were stopped after six on purpose, which the DFT code can call a failure.", "run_times": ["relaxations with a learned potential, and not DFT (122 atoms): 56 s on one shared H100.", "search for poses with the learned potential PET-MAD-S 1.6.0 and D3 (122 atoms): 1,030 s on 16 vCPUs (Intel Xeon).", "r²SCAN+rVV10 first steps from several poses in the DFT code, 4 runs (122 atoms): 198 to 635 s each on 8 vCPUs (AMD EPYC, Intel Xeon).", "r²SCAN+rVV10 relaxation, 3 runs (122 atoms): 132 to 290 s each on 8 vCPUs (AMD EPYC).", "r²SCAN+rVV10 single point, 3 runs (122 atoms): 125 to 469 s each on 8 vCPUs (AMD EPYC, Intel Xeon).", "rev-vdW-DF2 and RPBE single points, 2 runs (122 atoms): 36 to 76 s each on 8 vCPUs (AMD EPYC, Intel Xeon).", "HSE06 single point, 2 runs (122 atoms): 475 to 568 s each on 8 vCPUs (Intel Xeon).", "run in the DFT code that needed more memory, 2 runs: 473 to 474 s each on 8 vCPUs (AMD EPYC).", "ωB97M-V single point, 2 runs (122 atoms): 834 to 917 s each on 16 vCPUs (Intel Xeon)."]}